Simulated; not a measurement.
{"formula": "LaPtSb", "space_group": "P6_3/mmc", "property": "plasma frequency and Fermi velocity", "method": {"name": "r²SCAN+rVV10", "program": "The DFT code and BoltzTraP2 26.3.1", "known_error": "In our tests on 28 metals, its plasma frequencies missed the measured ones by 13% in the median and were mostly too high, most of all in the magnets Fe and FeSn, at 1.7 and 2.6 times the measured."}, "notes": ["BoltzTraP2 interpolated the bands from 400 irreducible k-points. The sums over the Fermi surface are at 300 K, without spin–orbit coupling. The plasma frequency is Drude's, unscreened. All electrons are taken to have one mean free path λ, which isn't calculated. Correlations that make electrons heavier are left out."], "values": {"plasma_frequency_eV": 1.8, "rms_fermi_velocity_1e5_m_per_s": 3.49, "resistivity_times_mean_free_path_1e-16_ohm_m2": 64.2, "lowest_plasma_frequency_eV": 1.53, "highest_plasma_frequency_eV": 1.92, "resistivity_times_mean_free_path_along_best_axis_1e-16_ohm_m2": 56.9, "resistivity_times_mean_free_path_along_worst_axis_1e-16_ohm_m2": 68.6}, "structure": {"cell": {"a": 4.573, "c": 16.656}, "sites": [["La", "2a", 0, 0, 0], ["La", "2b", 0, 0, 0.25], ["Pt", "4f", "1/3", "2/3", 0.1324], ["Sb", "4f", "1/3", "2/3", 0.6202]], "relaxed_in": "r²SCAN+rVV10", "starting_structure": "a calculated one from the Alexandria database"}, "ground_state": {"method": "r²SCAN+rVV10", "program": "dft", "energy_above_hull_meV_per_atom": 0, "magnetic_order": "none"}, "notes_on_the_results": {"notes": ["The plasma frequency is 1.92 eV in the ab plane and 1.53 along c, with a root mean square of 1.80. On their own k-mesh, these sums have 0.25 states per eV and atom at the Fermi level.", "The resistivity times λ is 68.6 × 10⁻¹⁶ Ω m² in the ab plane and 56.9 along c, with a harmonic mean of 64.2."]}, "run_times": {"this_property": ["r²SCAN+rVV10 single point with band energies, 7 runs (12 atoms, 243 k-points): from 8 s (bands at 72 k-points) to 34 s (bands at 320 k-points) on 16 vCPUs, summing to 2.7 min.", "BoltzTraP2, band interpolation and Boltzmann transport, 4 runs (12 atoms, 10 bands): from 3 s (28 irreducible k-points) to 6 s (400 irreducible k-points) on 4 vCPUs (AMD EPYC), summing to 17 s.", "Together these used 44 vCPU-minutes."]}}